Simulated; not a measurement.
{"material": "amorphous SiO₂/largely crystalline HfO₂ with an oxide layer of Sc", "family": "dipole layers between amorphous silica and largely crystalline hafnia", "design": {"dopant": "Sc", "codopant": null, "share": 50}, "added_cations_1e14_per_cm2": {"Sc": 7.26}, "method": "Learned potentials made this structure. NEP89 quenched the two films, and PET-MAD relaxed them, and then, with every mass set to 25 u, melted the middle of the stack at 5000 K, held it at 3200 K for 4.5 ps, cooled it to 1400 K in 9 ps and then to 100 K, and relaxed it. r²SCAN at 500 eV (PAW, Γ point, dipole correction) then relaxed it for up to 12 steps, towards 0.12 eV/Å. Atoms tagged 0 stayed where the potentials put them, and those tagged 2 moved as one body. The undoped stacks' and crystalline oxides' values were calculated beforehand in the DFT code, with the same PAW files. A threshold shift is the vacuum step of a blank, which is the same stack with a layer of HfO₂, less this stack's.", "check_against_measurements": "This method missed its check: for six elements, differences between mean shifts were 0.32 V off, where 0.25 was allowed and predicting no change gives 0.44. That supports a large change's direction, and not its size. The other quantities are unchecked. Measured with Sc alone, in other stacks: −0.05 V for a whole film of its oxide, with fixed charge taken out (Adachi et al., ECS Transactions 11(4), 157, 2007).", "limits": "There is no silicon channel, gate metal or fixed charge, and the layer was put at the interface by hand. The potentials have no explicit long-range electrostatics. PET-MAD's energies favour large dipoles more than r²SCAN's do, so it probably exaggerates differences between layers. The slab's free faces can set its gap. The melt's height is fixed by an assumed volume for each oxide, which the added thickness mostly repeats.", "note": "This is one small glass. Its step scatters from glass to glass by 0.6 to 1.2 V, depending on the layer, so only the mean of many is a prediction. A state's shares are as the DFT code divides it among the atoms, and another division would give other shares.", "zero_of_the_shifts": "The blank only adds HfO₂ to HfO₂, which should shift nothing, yet its vacuum step lies 0.26 ± 0.05 V from that of the stack with no layer, for an unknown cause. So the zero of these shifts is unsure by about that much, and those from the blank were mostly more negative than the measured ones. This layer's mean shift is negative from the blank and positive from the stack with no layer, so the calculation doesn't show which way it moves a threshold.", "threshold_shift_of_all_cells_V": {"mean": -0.062, "standard_error": 0.065, "cells": 127, "mean_from_the_stack_with_no_layer": 0.209}, "r2SCAN": {"vacuum_step_hafnia_less_silica_eV": -1.94, "slab_gap_eV": 4.027, "highest_filled_state_shares": {"O": 0.94, "Si": 0.0, "Hf": 0.02, "Sc": 0.04}, "lowest_empty_state_shares": {"O": 0.41, "Si": 0.0, "Hf": 0.56, "Sc": 0.03}, "threshold_shift_V": 0.914, "largest_force_left_eV_per_angstrom": 0.116, "dopants": {"Sc": {"effective_coordination_number": 4.72, "oxygen_bond_angstrom": 2.061, "share_of_its_oxygens_on_Si": 0.26, "share_of_its_oxygens_on_Hf": 0.81}}, "Si_O_Si_bridges": 42, "oxygens_on_one_Si": 12, "O_O_bonds": 0}, "structure_from_the_learned_potentials": {"cell_angstrom": [10.5, 10.5, 29.0], "elements": "O Si O Si O O O O O O Si O Si O O O O Si O Si O O O Si O O Si O O O O Si Si Si O O Si O Si O O O O O O O Si Si Si O Si O Si Si O Si O O O O Si O Si Si O O O O O O Si O O Hf O O O O O O O Hf O O Hf O O Hf Hf Hf Hf O O O O O Hf O O O O O Hf O Hf Hf Hf O Hf O Hf Hf O O O Hf O Hf Hf O O O O Hf O O O O O O Hf O O Hf O O Hf O O Hf Hf O O O O O O Sc O Sc O O O O Sc O Sc Sc Sc O Sc O Sc O", "tags": "10001100010110110101101110011001111100011100111000100111100001000000010011211212221112221112221121211221212112211211211221221222211222112112221111111111111111111111", "positions_angstrom": [[1.612, 2.501, 10.732], [8.499, 0.38, 6.627], [6.005, 5.307, 8.219], [9.253, 5.872, 7.162], [6.482, 2.344, 12.385], [7.0, 4.009, 10.134], [2.183, 1.842, 8.408], [8.112, 10.235, 8.07], [0.698, 2.908, 6.488], [6.365, 9.157, 9.855], [9.8, 2.844, 7.335], [9.96, 6.44, 10.814], [0.973, 1.623, 9.525], [5.594, 0.103, 7.601], [3.214, 3.91, 12.337], [8.572, 0.778, 11.514], [1.512, 9.627, 8.076], [6.067, 8.97, 11.483], [10.091, 1.973, 8.671], [8.856, 7.268, 9.976], [4.378, 3.988, 9.963], [7.318, 10.379, 5.615], [6.67, 1.191, 9.779], [4.102, 4.824, 11.334], [9.548, 7.177, 13.344], [7.854, 5.862, 6.33], [1.434, 7.113, 6.313], [2.63, 5.645, 17.539], [2.7, 8.466, 10.044], [1.994, 0.681, 6.047], [9.397, 4.352, 7.701], [1.252, 5.435, 16.729], [9.732, 10.107, 11.162], [2.418, 2.472, 12.149], [6.009, 0.804, 17.273], [2.239, 7.88, 12.659], [5.011, 2.874, 6.412], [5.503, 6.865, 6.112], [4.252, 7.87, 6.12], [7.406, 6.648, 10.444], [3.268, 6.138, 10.967], [0.443, 0.282, 10.313], [9.069, 6.907, 8.426], [4.816, 9.271, 5.404], [9.117, 8.838, 10.346], [4.682, 8.225, 11.711], [7.044, 5.238, 11.226], [2.5, 8.381, 8.468], [2.096, 2.129, 6.803], [8.59, 2.023, 6.605], [3.185, 7.696, 11.395], [5.71, 4.23, 5.831], [5.738, 3.947, 9.096], [9.637, 5.907, 12.306], [0.384, 5.061, 12.772], [6.977, 1.221, 11.379], [1.219, 2.352, 13.262], [1.685, 7.072, 7.932], [0.053, 6.23, 6.194], [9.991, 10.393, 6.321], [1.025, 9.971, 6.546], [3.524, 1.356, 12.448], [6.66, 10.376, 8.783], [6.28, 5.552, 6.618], [3.852, 8.416, 7.587], [5.303, 1.534, 5.53], [3.381, 3.003, 6.378], [5.571, 2.79, 7.957], [1.128, 8.597, 5.718], [10.204, 9.799, 12.688], [5.718, 0.02, 5.978], [2.946, 6.941, 5.627], [1.219, 5.178, 20.003], [8.272, 8.558, 14.185], [6.431, 9.164, 21.776], [8.244, 5.168, 15.804], [1.698, 10.426, 19.882], [6.428, 3.917, 21.778], [0.923, 2.425, 19.247], [8.181, 3.591, 23.588], [8.18, 8.842, 23.589], [4.678, 5.031, 22.071], [1.252, 5.957, 15.201], [4.727, 2.403, 19.043], [9.366, 1.575, 19.432], [9.929, 9.165, 21.773], [1.187, 1.148, 23.536], [8.179, 10.28, 22.063], [0.707, 2.073, 17.19], [3.016, 6.015, 19.448], [6.528, 4.252, 19.192], [9.932, 1.19, 21.582], [4.681, 1.148, 23.535], [2.927, 3.918, 21.778], [6.319, 9.2, 18.556], [10.404, 5.886, 17.569], [4.681, 10.278, 22.064], [10.147, 0.366, 17.977], [1.178, 3.588, 23.596], [1.5, 9.043, 15.43], [4.277, 7.623, 19.528], [6.43, 6.441, 21.586], [2.929, 7.694, 23.168], [6.578, 6.194, 18.147], [2.929, 2.442, 23.163], [5.109, 1.373, 13.735], [9.93, 2.444, 23.164], [7.512, 2.421, 19.444], [7.958, 3.248, 15.953], [1.175, 8.842, 23.59], [1.18, 5.029, 22.07], [8.185, 6.778, 16.904], [1.516, 7.663, 19.245], [2.932, 1.195, 21.576], [8.162, 0.045, 19.968], [2.822, 1.682, 19.547], [4.675, 3.589, 23.592], [6.25, 0.704, 19.268], [10.245, 6.588, 19.481], [9.933, 3.914, 21.777], [8.172, 1.152, 23.533], [8.702, 7.61, 18.77], [1.186, 6.401, 23.54], [1.178, 10.281, 22.063], [8.858, 10.333, 14.934], [2.934, 6.444, 21.584], [2.928, 9.169, 21.781], [9.929, 6.44, 21.586], [8.181, 6.4, 23.541], [9.235, 2.671, 17.48], [3.008, 9.098, 19.069], [6.428, 1.191, 21.577], [4.681, 8.838, 23.589], [6.43, 7.692, 23.168], [9.532, 7.926, 15.811], [6.988, 8.041, 15.716], [9.93, 7.697, 23.165], [4.709, 4.978, 19.947], [4.395, 10.47, 19.93], [6.428, 2.443, 23.161], [8.182, 5.03, 22.068], [4.68, 6.398, 23.545], [5.567, 5.291, 11.91], [2.652, 1.292, 17.554], [3.744, 1.959, 15.185], [3.666, 9.326, 17.206], [4.844, 10.162, 14.846], [10.125, 1.065, 13.841], [8.225, 5.103, 19.967], [5.645, 9.409, 16.602], [0.803, 0.922, 15.539], [7.182, 8.424, 12.522], [5.982, 0.029, 12.028], [1.169, 3.829, 16.367], [4.943, 2.397, 16.767], [8.231, 5.066, 12.312], [1.006, 7.644, 14.12], [6.475, 7.546, 19.553], [2.908, 0.072, 15.698], [6.336, 2.378, 15.105], [10.286, 9.704, 16.337], [6.402, 3.714, 17.303], [0.619, 3.968, 14.301], [9.442, 2.844, 14.576]]}, "structure_after_r2SCAN": {"cell_angstrom": [10.5, 10.5, 29.0], "elements": "O Si O Si O O O O O O Si O Si O O O O Si O Si O O O Si O O Si O O O O Si Si Si O O Si O Si O O O O O O O Si Si Si O Si O Si Si O Si O O O O Si O Si Si O O O O O O Si O O Hf O O O O O O O Hf O O Hf O O Hf Hf Hf Hf O O O O O Hf O O O O O Hf O Hf Hf Hf O Hf O Hf Hf O O O Hf O Hf Hf O O O O Hf O O O O O O Hf O O Hf O O Hf O O Hf Hf O O O O O O Sc O Sc O O O O Sc O Sc Sc Sc O Sc O Sc O", "tags": "10001100010110110101101110011001111100011100111000100111100001000000010011211212221112221112221121211221212112211211211221221222211222112112221111111111111111111111", "positions_angstrom": [[1.66, 2.49, 10.718], [8.499, 0.38, 6.627], [6.005, 5.307, 8.219], [9.253, 5.872, 7.162], [6.583, 2.356, 12.31], [7.02, 3.989, 10.106], [2.183, 1.842, 8.408], [8.112, 10.235, 8.07], [0.698, 2.908, 6.488], [6.405, 9.145, 9.847], [9.8, 2.844, 7.335], [10.019, 6.354, 10.738], [0.984, 1.622, 9.522], [5.594, 0.103, 7.601], [3.276, 3.877, 12.35], [8.633, 0.762, 11.389], [1.512, 9.627, 8.076], [6.157, 8.947, 11.476], [10.091, 1.973, 8.671], [8.892, 7.218, 9.975], [4.393, 4.005, 9.979], [7.318, 10.379, 5.615], [6.66, 1.2, 9.747], [4.158, 4.823, 11.365], [9.736, 7.036, 13.255], [7.854, 5.862, 6.33], [1.434, 7.113, 6.313], [2.948, 5.47, 17.398], [2.749, 8.454, 10.037], [1.994, 0.681, 6.047], [9.397, 4.352, 7.701], [1.565, 5.268, 16.6], [9.749, 10.069, 11.1], [2.559, 2.408, 12.076], [6.334, 0.676, 17.14], [2.289, 7.956, 12.644], [5.011, 2.874, 6.412], [5.503, 6.865, 6.112], [4.252, 7.87, 6.12], [7.446, 6.614, 10.466], [3.332, 6.149, 11.044], [0.495, 0.268, 10.326], [9.069, 6.907, 8.426], [4.816, 9.271, 5.404], [9.163, 8.791, 10.298], [4.753, 8.245, 11.724], [7.1, 5.187, 11.224], [2.5, 8.381, 8.468], [2.096, 2.129, 6.803], [8.59, 2.023, 6.605], [3.251, 7.723, 11.402], [5.71, 4.23, 5.831], [5.738, 3.947, 9.096], [9.755, 5.771, 12.218], [0.476, 4.863, 12.62], [7.056, 1.222, 11.315], [1.427, 2.199, 13.238], [1.685, 7.072, 7.932], [0.053, 6.23, 6.194], [9.991, 10.393, 6.321], [1.025, 9.971, 6.546], [3.718, 1.332, 12.297], [6.66, 10.376, 8.783], [6.28, 5.552, 6.618], [3.852, 8.416, 7.587], [5.303, 1.534, 5.53], [3.381, 3.003, 6.378], [5.571, 2.79, 7.957], [1.128, 8.597, 5.718], [10.116, 9.688, 12.651], [5.718, 0.02, 5.978], [2.946, 6.941, 5.627], [1.538, 5.041, 19.863], [8.555, 8.519, 14.022], [6.749, 9.004, 21.634], [8.576, 5.0, 15.704], [2.014, 10.267, 19.765], [6.746, 3.757, 21.635], [1.246, 2.293, 19.139], [8.499, 3.431, 23.446], [8.499, 8.682, 23.446], [4.997, 4.871, 21.928], [1.549, 5.778, 15.065], [5.024, 2.247, 18.905], [9.667, 1.448, 19.32], [10.247, 9.005, 21.63], [1.505, 0.989, 23.393], [8.497, 10.12, 21.92], [1.014, 1.921, 17.093], [3.335, 5.882, 19.304], [6.836, 4.118, 19.062], [10.251, 1.03, 21.439], [4.999, 0.989, 23.393], [3.245, 3.758, 21.636], [6.649, 9.054, 18.4], [10.737, 5.772, 17.425], [4.999, 10.119, 21.921], [10.461, 0.232, 17.92], [1.496, 3.429, 23.453], [1.761, 8.88, 15.45], [4.598, 7.478, 19.392], [6.748, 6.281, 21.444], [3.247, 7.535, 23.025], [6.909, 6.044, 18.003], [3.247, 2.282, 23.02], [5.276, 1.327, 13.646], [10.248, 2.284, 23.021], [7.803, 2.279, 19.308], [8.212, 3.09, 15.866], [1.493, 8.682, 23.447], [1.498, 4.87, 21.928], [8.488, 6.65, 16.732], [1.842, 7.516, 19.105], [3.25, 1.035, 21.433], [8.474, -0.099, 19.835], [3.131, 1.534, 19.425], [4.994, 3.429, 23.449], [6.567, 0.549, 19.123], [10.566, 6.449, 19.334], [10.251, 3.754, 21.634], [8.491, 0.992, 23.39], [9.026, 7.472, 18.605], [1.504, 6.242, 23.397], [1.496, 10.121, 21.92], [9.097, 10.238, 14.962], [3.252, 6.285, 21.441], [3.246, 9.009, 21.638], [10.247, 6.281, 21.443], [8.5, 6.241, 23.399], [9.53, 2.512, 17.363], [3.337, 8.955, 18.939], [6.746, 1.032, 21.434], [4.999, 8.679, 23.446], [6.749, 7.533, 23.025], [9.855, 7.789, 15.625], [7.307, 7.928, 15.585], [10.248, 7.537, 23.022], [5.013, 4.828, 19.808], [4.719, 10.318, 19.795], [6.746, 2.284, 23.018], [8.5, 4.871, 21.926], [4.998, 6.238, 23.403], [5.636, 5.248, 11.937], [2.948, 1.11, 17.453], [3.948, 1.856, 15.103], [4.004, 9.178, 17.087], [5.069, 10.073, 14.741], [10.349, 0.94, 13.827], [8.548, 4.959, 19.828], [5.958, 9.29, 16.444], [1.055, 0.754, 15.471], [7.295, 8.385, 12.487], [6.13, 0.008, 12.022], [1.42, 3.673, 16.251], [5.213, 2.257, 16.658], [8.319, 4.984, 12.266], [1.157, 7.513, 14.155], [6.816, 7.406, 19.402], [3.174, -0.108, 15.613], [6.57, 2.244, 15.004], [10.536, 9.562, 16.302], [6.674, 3.578, 17.186], [0.812, 3.86, 14.186], [9.656, 2.696, 14.465]]}, "run_times": ["melt and quench of 2 cells with the learned potential PET-MAD, 64 runs (164 atoms): 3,988 to 5,623 s each on 4 vCPUs (AMD EPYC).", "r²SCAN relaxation, 127 runs (164 atoms): 100 to 1,087 s each on 16 vCPUs (AMD EPYC, Intel Xeon).", "HSE06 single point, 4 runs (164 atoms): 388 to 533 s each on 16 vCPUs (AMD EPYC)."]}